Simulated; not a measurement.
{"formula": "Zr3Ru", "space_group": "Immm", "property": "optical response and colour of a metal", "method": {"name": "r²SCAN", "program": "dft", "known_error": "In our tests on 21 metals, its reflectance near 633 nm missed the measured one by 4 percentage points in the median, but by 19 to 28 in copper, TiN and AuAl₂, and in an earlier test by 38 in VN."}, "notes": ["The spectrum is that of independent particles, without local fields or spin–orbit coupling. The free electrons' damping isn't calculated, but taken as 0.1 eV. The transitions between bands are smeared by 0.1 eV, and their lifetimes, which would smooth peaks and dips, are left out.", "A reflectance is a flat surface's at normal incidence, and the colour is that of its mirror reflection in daylight. They and ε are means over polarisations. The film is free-standing and has that mean ε, and the sunlight is AM1.5G. The sphere is far smaller than the wavelength, and a value for a range is a mean over photon energy.", "The lowest plasmon is taken as the first energy at which ε₁ rises through zero with an ε₂ under 2, or under 5 if that zero is sharp. The strongest peak of energy loss can lie far higher. Over 8 eV ε₁ often grazes zero, so the plasmon can be many eV wide, and another zero could have counted. Its energy hasn't been tested against measurement."], "structure": {"cell": {"a": 3.337, "b": 4.907, "c": 9.821}, "sites": [["Zr", "2a", 0, 0, 0], ["Zr", "4j", 0.5, 0, 0.2786], ["Ru", "2c", 0.5, 0.5, 0]], "relaxed_in": "r²SCAN", "starting_structure": "a calculated one from the Alexandria database"}, "values": {"unscreened_plasma_energy_of_free_electrons_eV": 4.42, "least_unscreened_plasma_energy_over_polarisations_eV": 3.91, "polarisation_of_plasmon_and_onset": "along a", "lowest_plasmon_eV": 10.9, "interband_onset_eV": null, "reflectance_percent": {"450 nm": 54, "550 nm": 57, "633 nm": 59, "650 nm": 59}, "permittivity_at_633_nm": {"ε1": -1.1, "ε2": 27}, "interband_ε2": {"0.5 eV": 58, "0.75 eV": 44, "1 eV": 41, "1.25 eV": 33, "1.5 eV": 29, "2 eV": 26, "3 eV": 16, "5 eV": 11}, "plasmonic_quality_−ε1/ε2_at_633_nm": 0.04, "colour_CIELAB": {"L*": 80, "a*": 0, "b*": 3, "C*": 3}, "sunlight_absorbed_by_an_opaque_piece_percent": 39, "daylight_through_a_10_nm_film_percent": 18, "width_of_hyperbolic_range_eV": 0.0, "absorption_of_a_small_sphere_in_water_um2_per_um3": {"400 to 700 nm": 13, "700 to 1350 nm": 4.3}, "mean_interband_ε2_from_800_to_2500_nm": 39}, "ground_state": {"method": "r²SCAN", "program": "dft", "energy_above_hull_meV_per_atom": 38, "magnetic_order": "none"}, "notes_on_the_results": {"notes": ["The free electrons' plasma energy is 4.42 eV (4.8 along a, 4.5 along b and 3.9 along c). The plasmon is given for light polarised along a, where the crystal conducts best. That polarisation's ε₁ first rises through zero at 1.79 eV, but with an ε₂ of 26 that is too damped to count as a plasmon. The lowest zero that is sharp, or has little loss, is the plasmon at 10.90 eV.", "For light polarised along a, the ε₂ of the transitions between bands is already over 1 at 0.3 eV, the lowest energy that is looked at, so no onset is given. A clear window, in which it stays under 1 just above the plasmon, is looked for only where the plasmon lies under 5 eV.", "At 633 nm, by axis, ε is −1.7 + 28i along a, −2.6 + 26i along b and 0.87 + 28i along c.", "The absorption of a small sphere of it in water has no strong, clear peak between 0.5 and 5 eV, but rises to 44 μm² per μm³ by 5 eV. The sphere's plasmon needs ε₁ near −3.5 and a small ε₂.", "From 1.24 eV to 2.55 eV, ε₁ is negative for one polarisation and positive for another, and that is the widest of several such stretches. But to count as hyperbolic it has to be larger in size than ε₂ in both, and no such range is 0.05 eV wide. Within that stretch it comes nearest at 1.48 eV, where ε is −6.8 + 32i along a, −2.7 + 33i along b and 6.9 + 27i along c."]}, "run_times": {"this_property": ["r²SCAN single point with independent-particle optics (4 atoms, 960 k-points, 480-point k-mesh for the optics, 71 bands, k·p interpolation between the k-points): 47 s on 4 vCPUs (AMD EPYC)."]}}